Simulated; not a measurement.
{"formula": "Ca[B(OH)4]2·2H2O", "space_group": "P2/c", "property": "Seebeck coefficient against doping and temperature", "of": {"carriers": "holes"}, "method": {"name": "Boltzmann equation at a constant relaxation time, on HSE06's bands with spin–orbit coupling, as our own script fitted them to its levels and r²SCAN's", "program": "The DFT code and BoltzTraP2 26.3.1", "known_error": "In our only tests with gaps over 1 eV in r²SCAN, on three oxides and TiCoSb, whose gaps reach 2.2 eV, it fell short of all 14 measured coefficients, typically by a third."}, "notes": ["BoltzTraP2 interpolated the bands from 131 k-points that symmetry leaves distinct, and misses further points near the edges by about 1 meV.", "Each mass is that of one parabolic band with as many holes and the same conductivity or Seebeck coefficient.", "The values without an axis are for grains of all orientations side by side. In so low a symmetry the axes are the conductivity's principal ones, which are found anew at each doping and temperature.", "While one sign of carrier conducts, the coefficient depends on how the relaxation time changes with energy, and not on its length. The second set of values has scattering in proportion to the density of states, which in doped crystals missed measurements by more, nearly always falling short, and sometimes had the wrong sign.", "Doping only moves the Fermi level in the static crystal's bands, which is crude at 10²¹ per cm³. Phonon drag and polarons are left out, and whether the crystal can be so doped or so heated isn't calculated.", "The remaining notes are on the crystal's structure and ground state.", "The gap in r²SCAN+rVV10 is typically 20 to 30% too narrow, by our tests."], "caution": "Some of these results are doubtful; see the notes after them.", "structure": {"cell": {"a": 7.819, "b": 6.522, "c": 7.876, "beta": 104.43}, "sites": [["Ca", "2e", 0, 0.033, 0.25], ["H", "4g", 0.085, 0.3406, 0.0135], ["H", "4g", 0.2161, 0.4803, 0.2495], ["H", "4g", 0.3391, 0.1623, 0.8077], ["H", "4g", 0.3554, 0.2313, 0.4148], ["H", "4g", 0.3672, 0.3278, 0.0788], ["H", "4g", 0.3764, 0.0897, 0.1001], ["B", "4g", 0.1846, 0.2733, 0.5705], ["O", "4g", 0.0078, 0.225, 0.9646], ["O", "4g", 0.2286, 0.4817, 0.6336], ["O", "4g", 0.2279, 0.2532, 0.4007], ["O", "4g", 0.2718, 0.1129, 0.6931], ["O", "4g", 0.421, 0.2046, 0.0422]], "relaxed_in": "r²SCAN+rVV10", "starting_structure": "a measured one from the Crystallography Open Database"}, "values": {"net_doping_per_cm3": [1e+18, 1e+19, 1e+20, 1e+21], "seebeck_coefficient_microvolt_per_K": {"300 K": [683, 485, 290, 122], "600 K": [783, 585, 388, 197], "900 K": [833, 635, 437, 241]}, "seebeck_coefficient_with_scattering_by_density_of_states_microvolt_per_K": {"300 K": [610, 412, 218, 44], "600 K": [713, 515, 317, 127], "900 K": [773, 574, 376, 182]}, "seebeck_coefficient_by_axis_microvolt_per_K": {"best conducting": {"300 K": [686, 488, 293, 122], "600 K": [775, 576, 378, 185], "900 K": [816, 618, 420, 222]}, "second": {"300 K": [664, 466, 270, 96], "600 K": [780, 582, 385, 201], "900 K": [848, 649, 452, 260]}, "third": {"300 K": [725, 527, 336, 176], "600 K": [841, 642, 445, 253], "900 K": [884, 686, 488, 291]}}, "conductivity_over_relaxation_time_1e18_per_ohm_m_s": {"300 K": [0.0065, 0.065, 0.62, 4.7], "600 K": [0.0033, 0.033, 0.33, 2.8], "900 K": [0.0021, 0.021, 0.21, 1.9]}, "conductivity_over_relaxation_time_by_axis_1e18_per_ohm_m_s": {"best conducting": {"300 K": [0.013, 0.13, 1.3, 9.8], "600 K": [0.0066, 0.066, 0.65, 5.6], "900 K": [0.004, 0.04, 0.39, 3.5]}, "second": {"300 K": [0.0048, 0.048, 0.46, 3.0], "600 K": [0.0022, 0.022, 0.21, 1.8], "900 K": [0.0014, 0.014, 0.14, 1.3]}, "third": {"300 K": [0.0014, 0.014, 0.14, 1.3], "600 K": [0.0011, 0.011, 0.11, 1.1], "900 K": [0.00093, 0.0093, 0.093, 0.9]}}, "fermi_level_below_the_valence_band_top_eV": {"300 K": [-0.15, -0.09, -0.02, 0.05], "600 K": [-0.37, -0.25, -0.13, 0.0], "900 K": [-0.61, -0.43, -0.26, -0.07]}, "conductivity_mass_in_electron_masses": {"300 K": [4.3, 4.4, 4.5, 6.0], "600 K": [8.5, 8.5, 8.7, 10], "900 K": [13, 13, 13, 15]}, "seebeck_mass_in_electron_masses": {"300 K": [4.3, 4.3, 4.4, 4.6], "600 K": [4.7, 4.7, 4.7, 4.7], "900 K": [4.6, 4.6, 4.6, 4.5]}, "highest_power_factor_over_relaxation_time_1e10_W_per_m_K2_s": {"300 K": 7.5, "600 K": 11, "900 K": 11}, "doping_at_that_power_factor_per_cm3": {"300 K": 5e+20, "600 K": 1e+21, "900 K": 1e+21}, "seebeck_coefficient_at_that_power_factor_microvolt_per_K": {"300 K": 166, "600 K": 197, "900 K": 241}, "gap_of_these_bands_eV": 7.52}, "ground_state": {"method": "r²SCAN+rVV10", "program": "dft", "energy_above_hull_meV_per_atom": 3, "magnetic_order": "none"}, "notes_on_the_results": {"notes": ["The bands are r²SCAN's, corrected by a fit to HSE06's own levels at 36 k-points. Near the edges the fit misses a point that is left out of it by about 2 meV, on average.", "The bands have a gap of 7.52 eV, against a gap of 6.24 eV in r²SCAN with spin–orbit coupling.", "Within 0.3 eV of their top, the valence bands have maxima at Γ (one valley), at the zone-boundary point k = (0.5, 0, 0) (one valley, 0.05 eV lower), at the zone-boundary point k = (0, 0.5, 0.5) (one valley, 0.17 eV lower), at the zone-boundary point k = (0.5, 0.5, −0.5) (one valley, 0.20 eV lower) and further off at other points. Here k is in the reciprocal axes of the conventional cell. Valleys with a barrier of under 15 meV between them count as one.", "The highest power factor is sought among the dopings of 10¹⁷ to 10²¹ per cm³ that give the coefficient the carriers' own sign, and leave the Fermi level within 0.5 eV of the gap. At 600 and 900 K it is still rising at one of those limits.", "The remaining notes are on the crystal's structure and ground state.", "Its volume ends 6% smaller than in the measured structure from which it began. The calculation leaves out thermal and zero-point expansion."]}, "run_times": {"this_property": ["r²SCAN single point (50 atoms, 24 k-points): 19 s on 4 vCPUs (AMD EPYC).", "r²SCAN single point (50 atoms, 90 k-points): 12 s on 16 vCPUs (AMD EPYC).", "r²SCAN single point with band energies, 2 runs (50 atoms, 24 k-points): 9 s (bands at 21 k-points) and 23 s (bands at 84 k-points) on 16 vCPUs (AMD EPYC).", "r²SCAN+SOC single point with band energies, 4 runs (50 atoms, 24 k-points): from 38 s (bands at 32 k-points) to 1.9 min (bands at 85 k-points) on 16 vCPUs (Intel Xeon), summing to 3.9 min.", "Gaussian-process model of a hybrid's correction to the bands, 3 runs: 1 to 2 s each on 4 vCPUs (Intel Xeon), summing to 4 s.", "HSE06+SOC single point with band energies, 3 runs (50 atoms, 12 k-points, light settings): from 1.7 min (bands at 9 k-points) to 2.1 min (bands at 12 k-points) on 32 vCPUs (Intel Xeon), summing to 5.7 min.", "BoltzTraP2, band interpolation and Boltzmann transport (50 atoms, 21 bands, 131 irreducible k-points): 5 s on 4 vCPUs (Intel Xeon).", "BoltzTraP2, band interpolation and search for valleys (50 atoms, 21 bands, 131 irreducible k-points): 2 s on 4 vCPUs (Intel Xeon).", "Together these used 4.3 vCPU-hours."]}}